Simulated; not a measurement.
{"material": "C2/m TaSb₂(001) on P4/mmm MnPt(110)", "family": "joints between two conductors", "design": {"substrate": "MnPt", "film": "TaSb2", "fit": 1}, "method": "One abrupt interface between two stoichiometric slabs in vacuum, at 0 K, with the film strained to the substrate. Indices are on the axes of each space group's standard setting. Each crystal was relaxed beforehand in r²SCAN+rVV10 in VASP. The learned potential PET-MAD ranked its faces and endings, and with D3 chose the arrangement, and but for magnetic metals and some other magnets set the film's thinning and inner displacements and each slab's far face, which DFT holds as they are. r²SCAN+rVV10 in our DFT code (PAW, 480 eV, dipole correction) relaxed up to 6 Å on each side of the interface, and the same atoms of each slab alone, for up to three pairs of endings. The values are those of the pair with the highest work of separation less the cost of its two cuts, which is the potential's less what the bare slabs gain in DFT.", "check_against_measurements": {"summary": "The works were compared with published values for 30 pairs. The 6 pairs of solid elements, whose values rest on estimated surface energies, were 0.27 J/m² off (root mean square), but the 24 of a metal on a carbide, nitride or boride, mostly measured as liquid drops and then raised by 28% (the median by which the solid metals' calculated surface energies exceed their liquids' measured surface tensions), were 1.3 J/m² too high on average, and their differences hardly beat predicting none (1.15 against 1.26 J/m²). The work functions of 41 faces, nearly all of elements, were 0.31 eV off, and 0.11 eV too low on average. Works between other compounds, and the distance, are unchecked. About a fifth of the library was added after this comparison: most of its magnets, ordered alloys and semimetals, every crystal of over 24 atoms, and those with Pr, Nd or a noble gas.", "properties": {"work of separation": {"bar": "missed, with an error in a change of 1.18 J/m², against a bar of 0.45 and 1.44 for predicting no change", "least_change_taken_as_resolved": "1.45 J/m²"}, "contact potential": {"bar": "missed, with an error in a change of 0.41 eV, against a bar of 0.30 and 0.82 for predicting no change", "least_change_taken_as_resolved": "0.45 eV"}}}, "warnings": ["r²SCAN often makes a magnetic metal's moments too large, as it may MnPt's.", "Nothing tests how far the two crystals would react in time, or whether this interface could be grown. Other faces, endings or oxygen contents can give very different values."], "caution": "Some of these results are doubtful; see the notes after them.", "substrate": {"formula": "MnPt", "space_group": "P4/mmm", "lattice_lengths_A": [2.826, 2.826, 3.649], "face": "(110)", "cells_in_the_ending": 1, "outer_planes_before_relaxing": "MnPt, MnPt at 2.0 Å", "on_the_relaxed_bare_face": "each element's outermost atom lies at a depth of 0.0 Å for Mn and 0.2 Å for Pt", "bare_work_function_eV": 4.56}, "film": {"formula": "TaSb2", "space_group": "C2/m", "lattice_lengths_A": [10.245, 3.672, 8.328], "face": "(001)", "cells_in_the_ending": 1, "outer_planes_before_relaxing": "Ta, Sb at 0.6 Å, Sb at 2.2 Å, Ta at 2.7 Å", "on_the_relaxed_bare_face": "each element's outermost atom lies at a depth of 0.0 Å for Sb and 0.1 Å for Ta", "note": "The lattice lengths are the unstrained crystal's, and the bare levels the strained film's.", "bare_work_function_eV": 3.73}, "fit": "4 cells of TaSb₂(001) on 5 of MnPt(110), with [010] along [001], in 72.9 Å² and 108 atoms; the film is strained by −0.6% and −2.5% in the plane and +1.0% along its normal", "values": {"work_of_separation_J_per_m2": 3.28, "shortest_distance_across_A": 2.45, "contact_potential_eV": -0.83}, "standard_errors": {}, "definitions": {"work_of_separation_J_per_m2": "The energy to part the interface into two relaxed slabs, with the film still strained.", "shortest_distance_across_A": "The shortest distance between an atom of the substrate and one of the film.", "contact_potential_eV": "The film's work function less the substrate's, on the bare faces that join."}, "search": ["the learned potential PET-MAD, with D3's dispersion, relaxed 30 placings of 3 pairs of endings, and has a work of separation of 3.97 J/m² for this one", "MnPt ends, before relaxing and in one cell of its face, in MnPt, MnPt at 2.0 Å", "TaSb₂ ends, before relaxing and in one cell of its face, in Ta, Sb at 0.6 Å, Sb at 2.2 Å, Ta at 2.7 Å", "MnPt's (110) is (100) on the fcc-like axes that are often used for it", "the potential has no spin, and was given V in place of Mn", "in the search, magnetic MnPt kept its bulk's structure throughout"], "other_endings": ["1 more pair of endings gave no result in DFT"], "bonding": "shortest distance across 2.45 Å (Ta–Pt, the film's atom first); contacts within 1.17 times their covalent radii and 0.7 Å of both atoms' shortest: Ta–Pt 9.6 per nm² at 2.45–2.90 Å, Ta–Mn 5.5 per nm² at 2.59–2.83 Å, Sb–Mn 9.6 per nm² at 2.71–3.24 Å, Sb–Pt 5.5 per nm² at 2.72–3.01 Å", "magnetism": ["bulk MnPt is antiferromagnetic, with 4.0 µB on Mn, which came lowest from 6 collinear starts in VASP's r²SCAN before it was relaxed, by 72 meV for each magnetic atom; longer and non-collinear orders weren't tried, and the real crystal's may differ", "in our DFT code's spheres, which differ from VASP's, its magnetic atoms nearest the interface have 3.7 to 4.2 µB on Mn, against 4.3 µB on Mn at the bare face; inside the slab they have 4.0 µB on Mn", "MnPt's cells are counted as magnetic ones, and its slab's moments needn't cancel", "with spins started as in the bulk, the joined cell has −2.1 µB, and its parts −0.1"], "moments_of_the_structures_atoms_bohr_magnetons": [-0.03, -4.23, 4.04, -0.02, -0.0, -4.01, 3.99, -0.01, 0.01, -3.96, 3.85, 0.09, -0.04, -4.23, 4.04, -0.01, -0.01, -4.02, 4.0, -0.01, 0.01, -4.01, 3.76, 0.02, -0.03, -4.23, 4.04, -0.01, -0.0, -4.03, 4.01, -0.03, 0.0, -3.91, 4.08, 0.09, -0.03, -4.23, 4.04, -0.02, -0.01, -4.03, 4.02, 0.01, 0.01, -4.01, 4.23, 0.06, -0.04, -4.23, 4.04, -0.02, -0.01, -4.02, 4.01, -0.0, 0.03, -3.97, 3.73, 0.06, 0.0, -0.0, 0.0, -0.0, -0.0, -0.0, -0.0, 0.01, 0.01, 0.01, -0.01, -0.3, 0.0, -0.0, 0.0, 0.0, -0.0, -0.0, 0.0, -0.01, -0.08, -0.0, 0.01, -0.27, 0.0, -0.0, 0.0, 0.0, -0.0, 0.0, 0.0, -0.02, 0.08, -0.01, -0.01, 0.01, -0.0, -0.0, 0.0, -0.0, -0.0, 0.01, 0.0, -0.0, 0.13, 0.01, 0.01, -0.14], "structure": {"cell_A": [[3.649, 0.0, 0.0], [0.0, 19.98, 0.0], [0.0, 0.0, 38.4]], "symbols": "Pt Mn Mn Pt Pt Mn Mn Pt Pt Mn Mn Pt Pt Mn Mn Pt Pt Mn Mn Pt Pt Mn Mn Pt Pt Mn Mn Pt Pt Mn Mn Pt Pt Mn Mn Pt Pt Mn Mn Pt Pt Mn Mn Pt Pt Mn Mn Pt Pt Mn Mn Pt Pt Mn Mn Pt Pt Mn Mn Pt Sb Sb Ta Sb Sb Ta Sb Sb Ta Sb Sb Ta Sb Sb Ta Sb Sb Ta Sb Sb Ta Sb Sb Ta Sb Sb Ta Sb Sb Ta Sb Sb Ta Sb Sb Ta Sb Sb Ta Sb Sb Ta Sb Sb Ta Sb Sb Ta", "substrate_atoms": 60, "positions_from_the_learned_potential_A": [[1.82, 0.0, 6.81], [0.0, 2.0, 6.81], [0.0, 0.0, 8.81], [1.82, 2.0, 8.81], [1.82, 0.0, 10.81], [0.0, 2.0, 10.81], [0.0, 0.0, 12.81], [1.82, 2.0, 12.81], [1.82, 0.0, 14.81], [0.0, 2.0, 14.81], [0.0, 0.0, 16.8], [1.82, 2.0, 16.8], [1.82, 4.0, 6.81], [0.0, 5.99, 6.81], [0.0, 4.0, 8.81], [1.82, 5.99, 8.81], [1.82, 4.0, 10.81], [0.0, 5.99, 10.81], [0.0, 4.0, 12.81], [1.82, 5.99, 12.81], [1.82, 4.0, 14.81], [0.0, 5.99, 14.81], [0.0, 4.0, 16.8], [1.82, 5.99, 16.8], [1.82, 7.99, 6.81], [0.0, 9.99, 6.81], [0.0, 7.99, 8.81], [1.82, 9.99, 8.81], [1.82, 7.99, 10.81], [0.0, 9.99, 10.81], [0.0, 7.99, 12.81], [1.82, 9.99, 12.81], [1.82, 7.99, 14.81], [0.0, 9.99, 14.81], [0.0, 7.99, 16.8], [1.82, 9.99, 16.8], [1.82, 11.99, 6.81], [0.0, 13.99, 6.81], [0.0, 11.99, 8.81], [1.82, 13.99, 8.81], [1.82, 11.99, 10.81], [0.0, 13.99, 10.81], [0.0, 11.99, 12.81], [1.82, 13.99, 12.81], [1.82, 11.99, 14.81], [0.0, 13.99, 14.81], [0.0, 11.99, 16.8], [1.82, 13.99, 16.8], [1.82, 15.98, 6.81], [0.0, 17.98, 6.81], [0.0, 15.98, 8.81], [1.82, 17.98, 8.81], [1.82, 15.98, 10.81], [0.0, 17.98, 10.81], [0.0, 15.98, 12.81], [1.82, 17.98, 12.81], [1.82, 15.98, 14.81], [0.0, 17.98, 14.81], [0.0, 15.98, 16.8], [1.82, 17.98, 16.8], [3.64, 8.9, 31.59], [1.82, 6.78, 30.86], [3.64, 7.74, 28.86], [3.64, 4.9, 28.33], [1.82, 7.05, 26.69], [3.64, 9.21, 26.11], [3.64, 5.1, 24.13], [3.64, 7.77, 23.6], [1.81, 8.64, 21.71], [1.82, 5.8, 21.11], [3.64, 8.01, 19.56], [3.65, 5.34, 18.89], [3.64, 18.89, 31.59], [1.82, 16.77, 30.86], [3.64, 17.73, 28.86], [3.64, 14.89, 28.33], [1.82, 17.04, 26.69], [3.64, 19.2, 26.11], [3.64, 15.09, 24.13], [3.64, 17.76, 23.6], [1.82, 18.63, 21.55], [1.81, 15.82, 21.05], [3.65, 17.82, 19.07], [3.63, 14.86, 18.99], [1.82, 13.89, 31.59], [3.64, 11.77, 30.86], [1.82, 12.74, 28.86], [1.81, 9.9, 28.33], [3.64, 12.04, 26.69], [1.82, 14.21, 26.11], [1.82, 10.09, 24.13], [1.82, 12.76, 23.6], [3.64, 13.67, 21.64], [3.64, 10.83, 21.26], [1.81, 12.79, 19.32], [1.81, 10.08, 19.19], [1.82, 3.9, 31.59], [3.64, 1.78, 30.86], [1.82, 2.75, 28.86], [1.81, 19.89, 28.33], [3.64, 2.05, 26.69], [1.82, 4.22, 26.11], [1.82, 0.1, 24.13], [1.82, 2.77, 23.6], [3.64, 3.66, 21.57], [3.64, 0.81, 20.99], [1.82, 3.08, 19.19], [1.82, 0.09, 18.81]], "relaxed_positions_A": [[1.82, 0.0, 6.81], [0.0, 2.0, 6.81], [0.0, 0.0, 8.81], [1.82, 2.0, 8.81], [1.82, 0.0, 10.81], [0.0, 2.0, 10.81], [-0.0, 0.0, 12.78], [1.82, 2.0, 12.79], [1.82, 0.01, 14.75], [-0.0, 1.97, 14.81], [-0.0, 0.0, 16.78], [1.82, 1.89, 16.82], [1.82, 4.0, 6.81], [0.0, 5.99, 6.81], [0.0, 4.0, 8.81], [1.82, 5.99, 8.81], [1.82, 4.0, 10.81], [0.0, 5.99, 10.81], [-0.0, 3.99, 12.8], [1.82, 5.98, 12.8], [1.82, 3.96, 14.78], [-0.0, 5.97, 14.84], [-0.0, 3.87, 16.73], [1.82, 5.87, 16.86], [1.82, 7.99, 6.81], [0.0, 9.99, 6.81], [0.0, 7.99, 8.81], [1.82, 9.99, 8.81], [1.82, 7.99, 10.81], [0.0, 9.99, 10.81], [-0.0, 7.98, 12.81], [1.82, 10.0, 12.8], [1.82, 7.93, 14.8], [0.0, 10.0, 14.74], [0.0, 7.96, 16.89], [1.82, 9.98, 16.58], [1.82, 11.99, 6.81], [0.0, 13.99, 6.81], [0.0, 11.99, 8.81], [1.82, 13.99, 8.81], [1.82, 11.99, 10.81], [0.0, 13.99, 10.81], [-0.0, 12.01, 12.83], [1.82, 14.01, 12.82], [1.82, 12.06, 14.83], [-0.0, 14.01, 14.89], [-0.0, 11.94, 16.96], [1.82, 14.18, 16.99], [1.82, 15.98, 6.81], [0.0, 17.98, 6.81], [0.0, 15.98, 8.81], [1.82, 17.98, 8.81], [1.82, 15.98, 10.81], [0.0, 17.98, 10.81], [-0.0, 15.98, 12.81], [1.82, 17.98, 12.8], [1.82, 16.01, 14.81], [-0.0, 18.02, 14.8], [0.0, 16.13, 16.72], [1.82, 18.09, 16.8], [3.65, 8.9, 31.62], [1.82, 6.78, 30.89], [3.64, 7.75, 28.89], [3.64, 4.9, 28.36], [1.82, 7.05, 26.72], [3.64, 9.21, 26.14], [3.64, 5.1, 24.16], [3.64, 7.77, 23.63], [1.82, 8.65, 21.69], [1.82, 5.78, 21.14], [3.64, 7.99, 19.59], [3.64, 5.26, 18.94], [3.65, 18.89, 31.62], [1.82, 16.77, 30.89], [3.64, 17.74, 28.89], [3.64, 14.89, 28.36], [1.82, 17.04, 26.72], [3.64, 19.2, 26.14], [3.64, 15.09, 24.16], [3.64, 17.76, 23.63], [1.82, 18.64, 21.56], [1.82, 15.8, 21.09], [3.64, 17.87, 19.18], [3.64, 14.95, 19.02], [1.82, 13.89, 31.62], [3.64, 11.77, 30.89], [1.82, 12.74, 28.89], [1.82, 9.9, 28.36], [3.64, 12.04, 26.72], [1.82, 14.21, 26.14], [1.82, 10.09, 24.16], [1.82, 12.76, 23.63], [3.64, 13.65, 21.62], [3.64, 10.78, 21.18], [1.82, 12.83, 19.42], [1.82, 10.07, 19.03], [1.82, 3.9, 31.62], [3.64, 1.78, 30.89], [1.82, 2.75, 28.89], [1.82, 19.89, 28.36], [3.64, 2.05, 26.72], [1.82, 4.22, 26.14], [1.82, 0.1, 24.16], [1.82, 2.77, 23.63], [3.64, 3.64, 21.6], [3.64, 0.81, 21.04], [1.82, 3.06, 19.28], [1.82, 0.07, 18.94]], "largest_force_eV_per_A": 0.039}, "notes_on_the_results": {"warnings": ["TaSb₂ has few states at its Fermi level, which its faces, strain or doping can therefore move, and it's calculated without spin–orbit coupling."]}, "run_times": ["structure search with the learned potential PET-MAD and D3 (108 atoms): 109 s on 16 vCPUs (Intel Xeon).", "r²SCAN+rVV10 relaxation of a slab in our DFT code, 4 runs (48 to 108 atoms): 115 to 4,040 s each on 16 vCPUs (Intel Xeon).", "r²SCAN+rVV10 single point of a slab in our DFT code (108 atoms): 472 s on 60 vCPUs (Intel Xeon).", "r²SCAN+rVV10 single point of a slab in our DFT code, 3 runs (48 to 60 atoms): 67 to 182 s each on 16 vCPUs (AMD EPYC, Intel Xeon).", "r²SCAN+rVV10 relaxation of a slab in our DFT code (108 atoms): 2,784 s on 60 vCPUs (Intel Xeon).", "r²SCAN+rVV10 relaxation of a slab in our DFT code, with no result as it stopped with an error, 2 runs: 1,680 to 2,086 s each on 16 vCPUs (Intel Xeon).", "r²SCAN+rVV10 single point of a slab in our DFT code, with no result as it passed its time limit: 24,004 s on 60 vCPUs (Intel Xeon)."]}